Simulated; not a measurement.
{"formula": "Rh2MnGe", "space_group": "Fm-3m", "property": "relaxed structure and ground state", "method": {"name": "HSEsol", "program": "dft", "in_general": "The crystal is relaxed with density functional theory in a plane-wave PAW code, using HSEsol, a hybrid of PBEsol with a quarter of exact exchange at short range, with spin. DFT starts from a learned potential's guess (PET-MAD or PET-OMat) where that lies near the starting structure, and from the starting structure too where the guess goes far. A few collinear magnetic orders are tried wherever a moment survives, and the relaxation keeps the starting symmetry unless such an order lowers it. All this is at 0 K, for perfectly ordered crystals, without zero-point energy, spin–orbit coupling, a Hubbard U or long-range dispersion forces. Here r²SCAN relaxes each crystal first and searches its magnetic orders. HSEsol then relaxes it again on a coarser k-mesh, and its energy is corrected to the usual mesh by the change that r²SCAN shows between the two. In HSE06, where we tested it, that leaves an error of about 2 meV per atom in an insulator, and up to 20 in a metal. Where both functionals give a crystal no moments and a gap of over 0.15 eV, and r²SCAN shows that the coarser mesh displaces its structure, that is corrected in the same way.", "caveats": ["In a magnetic alloy or element, HSEsol has several states of the d orbitals, and one of lower symmetry may lie below this one. In our tests in HSE06 one did in four of eight such metals, by 0.04 to 0.21 eV per atom. Opposed spins can themselves lower the symmetry and reach such a state, so the difference between the two orders may be off by as much.", "HSEsol keeps HSE06's screening length, which HSE06's authors chose partly by its agreement with 13 solids' measured band gaps."]}, "notes": ["In a magnetic alloy or element, HSEsol has several states of the d orbitals, and one of lower symmetry may lie below this one. In our tests in HSE06 one did in four of eight such metals, by 0.04 to 0.21 eV per atom. Opposed spins can themselves lower the symmetry and reach such a state, so the difference between the two orders may be off by as much.", "HSEsol began from r²SCAN's result, and ran on a coarser k-mesh. Its energy is corrected to the usual mesh by the change that r²SCAN shows between the two, which in a metal leaves it uncertain by 5 to 20 meV per atom."], "structure": {"cell": {"a": 5.988}, "sites": [["Rh", "8c", 0.25, 0.25, 0.25], ["Mn", "4a", 0, 0, 0], ["Ge", "4b", 0.5, 0.5, 0.5]], "relaxed_in": "HSEsol", "starting_structure": "a calculated one from the Materials Project", "before_relaxation": {"space_group": "Fm-3m", "cell": {"a": 6.041}, "sites": [["Rh", "8c", 0.25, 0.25, 0.25], ["Mn", "4a", 0, 0, 0], ["Ge", "4b", 0.5, 0.5, 0.5]]}}, "values": {"volume_Å3_per_atom": 13.42, "density_g_per_cm3": 10.32, "formation_energy_eV_per_atom": -0.813, "band_gap_eV": 0.0, "magnetic_order": "ferromagnetic", "net_spin_moment_μB_per_formula_unit": 5.06, "largest_atomic_spin_moment_μB": 4.05}, "notes_on_the_results": {"notes": ["Relaxed Rh₂MnGe: space group Fm-3m, 4 atoms in the primitive cell, 13.42 Å³ per atom, 10.32 g/cm³", "Neighbours: Rh has 4 Mn at 2.59 Å, 4 Ge at 2.59 Å and 6 Rh at 2.99 Å. Mn has 8 Rh at 2.59 Å and 6 Ge at 2.99 Å. Ge has 8 Rh at 2.59 Å and 6 Mn at 2.99 Å.", "Formation energy: −0.813 eV per atom, from fcc Rh (space group Fm-3m), antiferromagnetic δ-Mn (space group Im-3m, not its usual form) and Ge (space group Fd-3m).", "Magnetism: ferromagnetic, with a net moment of 5.06 μB per formula unit (μ₀M = 1.099 T). The moments within atomic spheres, whose radii are about 0.4 of each atom's shortest bond and so grow with it, are Rh 0.50, Mn 4.05, Ge −0.03 μB. r²SCAN searched the magnetic orders from six collinear starts, and its best with opposed spins was then relaxed in HSEsol too. In HSEsol that lies 171 meV per Mn above parallel spins, give or take 80 on these k-meshes. In r²SCAN itself, the best order with opposed spins lies 150 meV per Mn above parallel spins.", "r²SCAN had relaxed the crystal to 13.75 Å³ per atom.", "Band gap (HSEsol): none, so it is a metal."]}, "run_times": {"this_calculation": ["r²SCAN single point, 12 runs (spin-polarised): from 4 s (4 atoms, 6×6×6 k-mesh) to 18 s (8 atoms, 864 k-points) on 4 vCPUs, summing to 1.9 min.", "r²SCAN relaxation (4 atoms, 9×9×9 k-mesh, spin-polarised, 4 steps): 5 s on 4 vCPUs (AMD EPYC).", "r²SCAN relaxation, 4 runs (spin-polarised): from 6 s (4 atoms, 16×16×16 k-mesh, 5 steps) to 18 s (8 atoms, 384 k-points, 5 steps) on 16 vCPUs, summing to 45 s.", "r²SCAN single point (4 atoms, 8×8×8 k-mesh, spin-polarised, light settings): 4 s on 4 vCPUs (AMD EPYC).", "HSEsol single point, 4 runs (spin-polarised): from 45 s (4 atoms, 8×8×8 k-mesh) to 2.9 min (8 atoms, 256 k-points) on 16 vCPUs (AMD EPYC), summing to 8.0 min.", "HSEsol relaxation, 2 runs (spin-polarised): 3.2 min (4 atoms, 8×8×8 k-mesh, 5 steps) and 20 min (8 atoms, 256 k-points, 6 steps) on 16 vCPUs (AMD EPYC).", "Together these used 8.6 vCPU-hours."]}}